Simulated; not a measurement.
{"formula": "FePt9Zn2", "space_group": "P4/mmm", "property": "Bader charges", "method": {"name": "r²SCAN, with Bader's analysis of the density", "program": "our DFT code", "known_error": "In our tests on over 100 crystals, our DFT code's and VASP's mean charges of an element differed by 0.01 e in the median, and by about 0.3 e at most, in perchlorates, where our DFT code's match a calculation with all the electrons."}, "notes": ["A Bader charge is not an oxidation state: in a salt it's usually smaller, and in an alloy it also counts how the atoms share the space.", "Our own script averages the atoms' charges, and gives any maximum of the density on a bond between two like atoms of a non-metal or metalloid to those atoms.", "Electrons between the atoms, as in an electride, count as an atom's unless the density has a maximum there.", "The values leave out spin–orbit coupling.", "The remaining notes are on the crystal's structure and ground state.", "r²SCAN can give a metal moments that are too large, or that the real one lacks, and can choose the wrong order."], "caution": "The crystal's structure or ground state is in some doubt; see the notes after the results.", "values": {"mean_charges_e": {"Fe": 1.06, "Pt": -0.3, "Zn": 0.8}, "mean_basin_volumes_Å3": {"Fe": 9.4, "Pt": 16.4, "Zn": 9.8}}, "structure": {"cell": {"a": 3.895, "c": 11.642}, "sites": [["Fe", "1a", 0, 0, 0], ["Pt", "1c", 0.5, 0.5, 0], ["Pt", "2e", 0, 0.5, 0.5], ["Pt", "2h", 0.5, 0.5, 0.3325], ["Pt", "4i", 0, 0.5, 0.1642], ["Zn", "2g", 0, 0, 0.3343]], "relaxed_in": "r²SCAN", "starting_structure": "a calculated one from the Alexandria database"}, "ground_state": {"method": "r²SCAN", "program": "our DFT code", "energy_above_hull_meV_per_atom": 0, "magnetic_order": "antiferromagnetic", "kind_of_order_is_decided_in_this_method": false}, "notes_on_the_results": {"notes": ["The remaining notes are on the crystal's structure and ground state.", "The magnetic order is undecided, since the lowest states are too close to rank with confidence."]}, "run_times": {"this_property": ["Our DFT code, r²SCAN single point with Bader charges (24 atoms, 324 k-points, spin-polarised): 47 s on 16 vCPUs (AMD EPYC)."]}}